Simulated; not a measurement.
{"fragment": "Ru(acac)3", "formula": "RuC15H21O6", "covered_by": "CH3*, 8 in the cell, or 5.0 a nm²", "abbreviations": {"acac": "acetylacetonate, C5H7O2"}, "face": "Ru(0001)", "about": "Part of a network of reactions for the thermal atomic layer deposition of Ru on itself. The slab was cut from the crystal at rev-vdW-DF2's lattice (a = 2.711, c = 4.276 Å), and is 6.4 Å thick, with its lowest 50% of atoms held. In rev-vdW-DF2's tests of this slab with Cl, CO and an adatom, a finer k-mesh than the energies' moved an energy of adsorption by up to 0.01 eV (0.5%), a wider cell (where the site was the same) by 0.01 eV (0.6%), and more held layers by 0.07 eV (3.3%), where the percentages are of those energies' mean size.", "method": "Plane-wave PAW DFT in our DFT code. rev-vdW-DF2 made the structures and vibrations, from starts that learned potentials proposed, and r²SCAN+rVV10, optB88-vdW and RPBE are single points on those structures. optB88-vdW is close kin to rev-vdW-DF2, so their agreement shows little. RPBE has no dispersion, so it binds large fragments too weakly, to the slab and to each other. A star marks what is adsorbed. Energies are electronic, with no zero-point energy unless they say so. PET-MAD ran with D3 dispersion. The slab is Ru100, with its lowest 50 atoms held, in a cell of 1.59 nm² by 30 Å, with a dipole correction. Its k-mesh is 2×2 shifted for structures and 3×3 shifted for energies, which are extrapolated from a Gaussian smearing of 0.2 eV. Each energy had a search for lower electronic states. rev-vdW-DF2's also tested for a magnet, and the other methods have spin only where it found one. In a bond or a structure the slab's atoms are marked (s) and the layer's (l), and z is from the slab's highest atom under the layer alone. Atoms count as bonded within 1.22 times the sum of their covalent radii plus 0.1 Å, and hollows of different stacking aren't told apart. Wavenumbers are with the slab held still, so by the reduced mass the stretch of a bond to one of its atoms is too low, by up to about half where that atom is much the lighter. The layer is held still too, so the stretch of a heavy atom's bond to one of its light atoms can be several times too low. The layer's copies are spectators, and whatever the equation names is added to them. Every structure has that same count, which stay whole on the slab but are arranged anew, and its energy is taken against the layer alone, as its own search arranged it, which needn't be the lowest way. What is added can squeeze the spectators into the rest of a small cell, which can cost more than on a wide face at this coverage. Only a metal atom that is added, bare or in a complex, may bond to spectators, and not if one of its ligands is their like. Any other bond to one counts as another species, and so as another step. Whether such a layer would form, or last at a process's temperature, isn't tested here.", "the_layer_alone_in_rev-vdW-DF2": {"copies_by_their_bonds": {"C to 3 Ru": 8}}, "known_errors": ["Against 9 binding energies of H, O and small molecules on Ru, Rh and Ir, derived from measurements, the mean absolute error was 0.33 eV (29% of the mean size) in rev-vdW-DF2, 0.49 (43%) in r²SCAN+rVV10, 0.33 (29%) in optB88-vdW and 0.29 (25%) in RPBE. In rev-vdW-DF2, all of them were too strong. RPBE's error is mostly that of NH₃ and two alkanes, which it binds too weakly or not at all. In rev-vdW-DF2, 7 differences between them of over 0.2 eV (0.61 on average) were 25% off, and 100% had the right sign. So rev-vdW-DF2 missed our pass mark (0.2 eV and 25%, with differences under 50% off and 85% right in sign). Trends between faces are barely tested. No measured case had a halogen, a precursor or a large ligand, or was on Mo or a compound.", "In all 26 whole reactions that were checked against tabulated enthalpies (of metal halides, carbonyls and RuO₄), all four methods put the way from the gaseous precursor to the film too far uphill, by a mean 1.6 to 1.9 eV a molecule (47% to 57% of the mean size). Their spread doesn't show this error, and how it's shared among the steps is unknown.", "That check is of clean faces. Among spectators only two values were checked, water's binding among O on Ru and CO's barrier to burning among O on Rh (with 0.44 of a layer, against the measured 0.5), and the mean absolute error was 0.18 eV (20% of the mean size) in rev-vdW-DF2, 0.33 (37%) in r²SCAN+rVV10, 0.18 (21%) in optB88-vdW and 0.27 (30%) in RPBE. These are too few for a pass.", "A lower arrangement may exist. A fragment that is no step's reactant has seldom had such a start.", "Of 161 random states and tops on covered faces, a search twice as long from another seed found one lower by over 0.1 eV for 29 (18%), by 1.12 eV at most, and only a higher one for 25. It found one for 1 of the 2 that had none.", "In 14 random cases with no spin in the narrower cells, VASP's r²SCAN+rVV10 gave the saddles' heights over their two ends within 0.008 eV of this program's on average (1.0% of their mean size), and 0.04 eV at worst."], "search": "The learned potential PET-MAD relaxed 56 starts, and then 32 changes to the lowest. The starts brought the free molecule down onto the layer or into a hole in it, or took its poses from the clean face, so a lower form may lie behind a barrier. Another learned potential relaxed the lowest again. DFT relaxed 6 of the proposed structures. The given state is from one that was taken from the path of a step.", "reaction": "Ru(acac)3(g) → Ru(acac)3*", "its_energy_eV": {"covered": {"rev-vdW-DF2": -1.15, "r²SCAN+rVV10": -1.63, "optB88-vdW": -1.6, "RPBE": 3.17, "range": "4.80 eV, 254% of their mean size (0.48 eV without RPBE)", "signs": "differ, but only by RPBE's"}, "clean": {"rev-vdW-DF2": -3.3, "r²SCAN+rVV10": -3.88, "optB88-vdW": -3.23, "RPBE": 1.01}}, "rise_from_the_clean_face_eV": {"rev-vdW-DF2": 2.15, "r²SCAN+rVV10": 2.25, "optB88-vdW": 1.62, "RPBE": 2.16, "range": "0.63 eV, 31% of their mean size (0.63 eV without RPBE)", "signs": "agree"}, "in_rev-vdW-DF2": {"bonded": "H to 1 Ru; O to 1 Ru (×3); C to 1 Ru (×3)", "bonded_on_the_clean_face": "Ru to 1 Ru; C to 1 Ru (×5); O to 1 Ru (×3)", "bonds_to_the_slab_Å": {"H26–Ru(s)": [2.01], "O29–Ru(s)": [2.25], "C34–Ru(s)": [2.19], "O35–Ru(s)": [2.12], "C36–Ru(s)": [2.25], "C38–Ru(s)": [2.27], "O43–Ru(s)": [2.09]}, "own_bonds_Å": {"C2–C6": 1.51, "Ru1–O7": 2.0, "C6–O7": 1.29, "C6–C8": 1.4, "C8–C10": 1.41, "C10–C11": 1.51, "Ru1–O15": 2.01, "C10–O15": 1.28, "C16–C20": 1.5, "Ru1–O21": 2.01, "C20–O21": 1.28, "C20–C22": 1.41, "C22–C24": 1.4, "C24–C25": 1.48, "C25–H26": 1.16, "Ru1–O29": 2.07, "C24–O29": 1.32, "C30–C34": 1.5, "Ru1–O35": 2.02, "C34–O35": 1.4, "C34–C36": 1.44, "C36–C38": 1.48, "C38–C39": 1.52, "Ru1–O43": 2.08, "C38–O43": 1.42}, "bader_charge_e": -1.04, "bader_charges_e": {"Ru1": 1.49, "C2": 0.02, "C6": 0.73, "O7": -1.08, "C8": -0.06, "C10": 0.73, "C11": 0.02, "O15": -1.08, "C16": 0.02, "C20": 0.74, "O21": -1.07, "C22": -0.04, "C24": 0.66, "C25": -0.08, "O29": -1.09, "C30": 0.04, "C34": 0.4, "O35": -1.01, "C36": -0.1, "C38": 0.35, "C39": 0.03, "O43": -1.0}, "work_function_eV": {"the_layer_alone": 3.79, "with_it": 3.58}, "moment_of_the_cell_μB": 0.44, "wavenumbers_cm-1": "51 56 63 72 75 80 89 90 103 110 116 130 164 175 182 183 196 205 213 221 226 232 243 252 261 264 268 286 288 305 321 332 341 342 379 412 429 440 452 453 461 464 513 521 531 556 585 604 617 625 644 654 672 675 758 768 787 806 861 906 917 925 936 943 950 965 996 1000 1001 1001 1008 1010 1011 1015 1016 1018 1111 1169 1178 1185 1219 1235 1260 1264 1339 1342 1345 1346 1348 1349 1367 1375 1378 1392 1409 1414 1419 1421 1422 1424 1426 1432 1439 1446 1470 1504 1508 1518 2243 2780 2906 2935 2941 2943 2946 2946 2999 2999 3001 3010 3038 3044 3045 3046 3048 3054 3065 3091 3102", "to_the_nearest_spectators_Å": ["H31–H(l) 1.88", "H42–H(l) 1.94", "H33–H(l) 2.04"], "structure_Å": "Ru1 0.00 0.00 3.31; C2 -3.38 0.78 5.83; H3 -3.69 0.39 6.81; H4 -3.24 1.87 5.89; H5 -4.18 0.59 5.10; C6 -2.11 0.13 5.34; O7 -1.61 0.68 4.29; C8 -1.60 -1.01 5.99; H9 -2.12 -1.33 6.89; C10 -0.51 -1.79 5.57; C11 -0.10 -3.00 6.37; H12 -0.70 -3.11 7.29; H13 0.96 -2.94 6.63; H14 -0.23 -3.90 5.75; O15 0.19 -1.60 4.51; C16 2.07 2.62 6.00; H17 2.01 1.94 6.86; H18 1.83 3.64 6.31; H19 3.11 2.60 5.64; C20 1.16 2.14 4.90; O21 1.20 0.88 4.66; C22 0.33 3.05 4.21; H23 0.26 4.05 4.63; C24 -0.36 2.84 3.02; C25 -1.22 3.94 2.52; H26 -0.67 4.52 1.69; H27 -2.17 3.52 2.14; H28 -1.44 4.70 3.28; O29 -0.28 1.76 2.27; C30 -1.96 -3.15 2.76; H31 -1.70 -4.19 2.99; H32 -2.21 -2.63 3.70; H33 -2.90 -3.16 2.17; C34 -0.85 -2.41 2.06; O35 -1.17 -1.05 2.04; C36 0.50 -2.89 2.13; H37 0.60 -3.87 2.61; C38 1.75 -2.10 2.11; C39 2.77 -2.34 3.21; H40 2.53 -1.67 4.05; H41 3.79 -2.14 2.87; H42 2.73 -3.37 3.58; O43 1.46 -0.71 2.01; Ru(s) -1.62 4.09 -0.02; Ru(s) -0.30 1.73 0.02; Ru(s) -0.30 -3.01 0.03; Ru(s) -1.61 -0.64 0.00; Ru(s) 2.41 -2.88 0.08; Ru(s) 1.14 -0.59 -0.05; H(l) -1.21 -5.80 2.14; H(l) 2.51 -4.93 2.46; H(l) -4.49 -4.37 2.62"}, "run_times": ["a search for a fragment's layers with the learned potential PET-MAD (200 atoms): 6,570 s on 16 vCPUs (AMD EPYC).", "anneals by molecular dynamics, and relaxations with a learned potential, and not DFT (132 atoms): 77 s on one shared H100.", "relaxations with a learned potential, and not DFT, 2 runs (132 to 175 atoms): 1 to 2 s each on one shared H100.", "rev-vdW-DF2 relaxation of a slab in our DFT code, 10 runs (132 to 175 atoms): 134 to 3,121 s each on 16 vCPUs (AMD EPYC, Intel Xeon).", "rev-vdW-DF2 single point on a slab in our DFT code, with a search for lower electronic states, 2 runs (132 atoms): 73 to 1,111 s each on 16 vCPUs (AMD EPYC).", "a search for a fragment's poses with the learned potential PET-MAD (143 atoms): 813 s on 16 vCPUs (AMD EPYC).", "a search for a fragment's poses among spectators with the learned potential PET-MAD (175 atoms): 1,061 s on 16 vCPUs (Intel Xeon).", "a run of our DFT code that needed more memory (132 atoms): 479 s on 16 vCPUs (AMD EPYC).", "rev-vdW-DF2 single point on a slab in our DFT code, with a search for lower electronic states, 2 runs (132 to 175 atoms): 615 to 624 s each on 32 vCPUs (AMD EPYC).", "r²SCAN+rVV10 single point on a slab in our DFT code, with a search for lower electronic states (132 atoms): 457 s on 16 vCPUs (AMD EPYC).", "optB88-vdW single point on a slab in our DFT code, with a search for lower electronic states (132 atoms): 141 s on 16 vCPUs (AMD EPYC).", "RPBE single point on a slab in our DFT code, with a search for lower electronic states (132 atoms): 110 s on 16 vCPUs (AMD EPYC).", "rev-vdW-DF2 force constants of an adsorbate by finite differences in our DFT code, 8 runs (175 atoms): 2,680 to 10,588 s each on 16 vCPUs (AMD EPYC, Intel Xeon).", "r²SCAN+rVV10 single point on a slab in our DFT code, with a search for lower electronic states (175 atoms): 1,624 s on 32 vCPUs (Intel Xeon).", "optB88-vdW single point on a slab in our DFT code, with a search for lower electronic states (175 atoms): 668 s on 32 vCPUs (Intel Xeon).", "RPBE single point on a slab in our DFT code, with a search for lower electronic states (175 atoms): 1,374 s on 32 vCPUs (Intel Xeon)."]}